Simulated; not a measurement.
{"formula": "Ag2TiV2Se6", "space_group": "C2/m", "property": "orbital make-up of the electronic states", "method": {"name": "r²SCAN, with Löwdin's projections of the states", "program": "our DFT code", "known_error": "In our tests on 61 crystals, our DFT code and VASP agreed within 0.05 eV on a centre and 1 point on a share nine times in ten, but another choice of orbitals often changes a share by 10 to 60% of itself, and typically moves a centre by 0.1 eV, or by 0.3 for an early metal's d and 0.7 for a metal's p."}, "notes": ["Our DFT code projects the states on free atoms' orbitals, made orthogonal by Löwdin's method, and our own script averages over energy, so counts and shares are approximate.", "A shell's centre is the mean energy of the middle 80% of its filled states, over all its element's atoms, and its marks are the means around their 10% and 90% points. Its count includes its share of the bonds, so a formally empty shell has one too.", "Energies are from the Fermi level, and states are counted down to −12 eV, or −17 for Ti 3d, V 3d and Se 4p. A shell may have gaps between its marks, so its centre is a mean and needn't be a level. Weight in a distant band can pull a mark far out, and the centre too.", "Densities of states are of both spins, and are converged to about 5%, except beside narrow peaks and in dips. Those at the Fermi level are averaged over about 0.1 eV, so beside a steep edge they take in its tail.", "The rest of the states lies in shells that aren't named, such as most elements' outer s, or in no orbital, as between the atoms. Most metals' empty p shells aren't projected on, so their neighbours' counts and shares take in part of that weight.", "These states are calculated without spin–orbit coupling, which would split Se 4p.", "The remaining notes are on the crystal's structure and ground state.", "Without a U, r²SCAN can turn an insulating sulfide or selenide with moments into a metal, as r²SCAN did GaV₄S₈ in our tests, though most such metals had no gap in HSE06 either.", "r²SCAN can give a metal moments that are too large, or that the real one lacks, and can choose the wrong order."], "caution": "The crystal's structure or ground state is in some doubt; see the notes after the results.", "structure": {"cell": {"a": 6.318, "b": 10.93, "c": 6.697, "beta": 92.8}, "sites": [["Ag", "4g", 0, 0.3282, 0], ["Ti", "2c", 0, 0, 0.5], ["V", "4h", 0, 0.3497, 0.5], ["Se", "4i", 0.317, 0, 0.2665], ["Se", "8j", 0.1707, 0.1675, 0.7149]], "relaxed_in": "r²SCAN", "starting_structure": "a calculated one from the Alexandria database"}, "values": {"filled_shells": {"Ag 4d": {"electrons_per_atom": 9.8, "centre_eV": -3.93, "lower_mark_eV": -5.0, "upper_mark_eV": -2.2}, "Ti 3d": {"electrons_per_atom": 2.7, "centre_eV": -2.9, "lower_mark_eV": null, "upper_mark_eV": -0.9}, "V 3d": {"electrons_per_atom": 3.7, "centre_eV": -1.69, "lower_mark_eV": -4.7, "upper_mark_eV": -0.3}, "Se 4p": {"electrons_per_atom": 4.7, "centre_eV": -3.22, "lower_mark_eV": -5.3, "upper_mark_eV": -1.1}}, "states_at_the_fermi_level_per_eV_per_atom": 0.19, "mean_states_per_eV_per_atom_in_ranges_from_the_fermi_level": {"−1.5 to 0 eV": 0.6, "−0.3 to 0 eV": 0.39, "0 to 0.3 eV": 0.24, "0 to 1.5 eV": 0.49}, "shares_at_the_fermi_level_percent": {"V 3d": 59, "Se 4p": 33, "Ti 3d": 2, "Ag 4d": 2, "the rest": 4}, "states_at_the_fermi_level_per_eV_per_atom_of_its_element": {"Ag 4d": 0.024, "Ti 3d": 0.052, "V 3d": 0.63, "Se 4p": 0.12}}, "ground_state": {"method": "r²SCAN", "program": "our DFT code", "energy_above_hull_meV_per_atom": 36, "magnetic_order": "ferromagnetic", "kind_of_order_is_decided_in_this_method": false}, "notes_on_the_results": {"notes": ["Part of Ti 3d lies far down, among the s bands, which pull its lower mark down to −7.1 eV, so that isn't given as a value.", "Within 1.5 eV of the Fermi level the density of states, per eV and atom and averaged over about 0.1 eV, is highest (1.34) at +1.05 eV. It stays above half of that from +0.83 to +1.23 eV. Within 1.5 eV of the Fermi level it is lowest (0.031) at +1.40 eV.", "The remaining notes are on the crystal's structure and ground state.", "The magnetic order is undecided, since the lowest states are too close to rank with confidence."]}, "run_times": {"this_property": ["Our DFT code, r²SCAN single point with density of states (11 atoms, 294 k-points, 1,440-point k-mesh for the density of states, spin-polarised): 3.1 min on 16 vCPUs (Intel Xeon)."]}}